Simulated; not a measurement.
{"formula": "Ba2GdO4", "space_group": "I4/mmm", "property": "orbital make-up of the electronic states", "method": {"name": "r²SCAN, with Löwdin's projections of the states", "program": "our DFT code", "known_error": "In our tests on 61 crystals, our DFT code and VASP agreed within 0.05 eV on a centre and 1 point on a share nine times in ten, but another choice of orbitals often changes a share by 10 to 60% of itself, and typically moves a centre by 0.1 eV, or by 0.3 for an early metal's d and 0.7 for a metal's p."}, "notes": ["Our DFT code projects the states on free atoms' orbitals, made orthogonal by Löwdin's method, and our own script averages over energy, so counts and shares are approximate.", "A shell's centre is the mean energy of the middle 80% of its filled states, over all its element's atoms, and its marks are the means around their 10% and 90% points. Its count includes its share of the bonds, so a formally empty shell has one too.", "What a shell has below the lowest energy that is counted, as in the 2s bands of N, O and F, is left out, so its count can be short.", "r²SCAN puts Gd's filled 4f states about 3 eV too high, and its empty ones too low.", "Energies are from the Fermi level, and states are counted down to −12 eV, or −17 for Ba 5p. A shell may have gaps between its marks, so its centre is a mean and needn't be a level. Weight in a distant band can pull a mark far out, and the centre too.", "Densities of states are of both spins, and are converged to about 5%, except beside narrow peaks and in dips. Those at the Fermi level are averaged over about 0.1 eV, so beside a steep edge they take in its tail.", "The rest of the states lies in shells that aren't named, such as most elements' outer s, or in no orbital, as between the atoms. Most metals' empty p shells aren't projected on, so their neighbours' counts and shares take in part of that weight.", "The empty d shell of Ba is projected on for the shares, and not for the counts.", "The d shells of Ba and Gd are wide enough to take in part of the neighbours' states, so their weight in the filled states and at the Fermi level can be too high.", "These states are calculated without spin–orbit coupling, which would split Ba 5p and Gd 4f.", "The remaining notes are on the crystal's structure and ground state.", "Without a U, r²SCAN can turn an insulating oxide or halide with moments into a metal.", "r²SCAN can choose the wrong magnetic order in a metal."], "structure": {"cell": {"a": 4.391, "c": 13.448}, "sites": [["Ba", "4e", 0, 0, 0.3551], ["Gd", "2a", 0, 0, 0], ["O", "4c", 0, 0.5, 0], ["O", "4e", 0, 0, 0.1676]], "relaxed_in": "r²SCAN", "starting_structure": "a calculated one from the Alexandria database"}, "values": {"filled_shells": {"Ba 5p": {"electrons_per_atom": 5.9, "centre_eV": -11.25, "lower_mark_eV": -11.5, "upper_mark_eV": -10.8}, "Gd 5d": {"electrons_per_atom": 1.5, "centre_eV": -2.47, "lower_mark_eV": -5.5, "upper_mark_eV": -1.5}, "Gd 4f": {"electrons_per_atom": 7.0, "centre_eV": -2.44, "lower_mark_eV": -2.8, "upper_mark_eV": -1.5}, "O 2p": {"electrons_per_atom": 5.0, "centre_eV": -1.63, "lower_mark_eV": -2.9, "upper_mark_eV": -0.8}}, "states_at_the_fermi_level_per_eV_per_atom": 0.65, "mean_states_per_eV_per_atom_in_ranges_from_the_fermi_level": {"−1.5 to 0 eV": 1.1, "−0.3 to 0 eV": 0.3, "0 to 0.3 eV": 0.42, "0 to 1.5 eV": 0.096}, "shares_at_the_fermi_level_percent": {"O 2p": 79, "Gd 4f": 11, "Ba 5d": 4, "Gd 5d": 1, "the rest": 6}, "states_at_the_fermi_level_per_eV_per_atom_of_its_element": {"Ba 5d": 0.093, "Gd 5d": 0.029, "Gd 4f": 0.49, "O 2p": 0.9}}, "ground_state": {"method": "r²SCAN", "program": "our DFT code", "energy_above_hull_meV_per_atom": 86, "magnetic_order": "ferromagnetic"}, "notes_on_the_results": {"notes": ["Within 1.5 eV of the Fermi level the density of states, per eV and atom and averaged over about 0.1 eV, is highest (2.48) at −1.10 eV. It stays above half of that from −1.68 to −0.83 eV. Within 1.5 eV of the Fermi level it is lowest (0.000) at the upper end of that range."]}, "run_times": {"this_property": ["Our DFT code, r²SCAN single point with density of states, 2 runs (7 atoms, 9×9×9 k-mesh, 16×16×16 k-mesh for the density of states, spin-polarised): 26 to 37 s each on 16 vCPUs (AMD EPYC).", "Of these, the runs added for the analysis of the shells (methods run: r²SCAN) used 6.9 vCPU-minutes.", "Of these, the runs added for the analysis of the Fermi level (methods run: r²SCAN) used 9.9 vCPU-minutes.", "A calculation may also rest on runs that weren't added for it."]}}